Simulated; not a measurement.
{"formula": "VCoRhZn", "space_group": "P4mm", "property": "Bader charges", "method": {"name": "r²SCAN, with Bader's analysis of the density", "program": "our DFT code", "known_error": "In our tests on over 100 crystals, our DFT code's and VASP's mean charges of an element differed by 0.01 e in the median, and by about 0.3 e at most, in perchlorates, where our DFT code's match a calculation with all the electrons."}, "notes": ["A Bader charge is not an oxidation state: in a salt it's usually smaller, and in an alloy it also counts how the atoms share the space.", "Our own script averages the atoms' charges, and gives any maximum of the density on a bond between two like atoms of a non-metal or metalloid to those atoms.", "Electrons between the atoms, as in an electride, count as an atom's unless the density has a maximum there.", "The remaining notes are on the crystal's structure and ground state.", "r²SCAN puts the magnetic metals Cr, Fe and Co too low in energy beside many of their compounds, so one that has been made can seem unstable, most of all where that element is among its competing phases.", "r²SCAN can give a metal moments that are too large, or that the real one lacks, and can choose the wrong order."], "caution": "The crystal's structure or ground state is in some doubt; see the notes after the results.", "values": {"mean_charges_e": {"V": 1.12, "Co": -0.46, "Rh": -0.86, "Zn": 0.2}, "mean_basin_volumes_Å3": {"V": 9.3, "Co": 13.0, "Rh": 16.8, "Zn": 11.6}}, "structure": {"cell": {"a": 2.935, "c": 5.902}, "sites": [["V", "1a", 0, 0, 0], ["Co", "1b", 0.5, 0.5, 0.2307], ["Rh", "1b", 0.5, 0.5, 0.7516], ["Zn", "1a", 0, 0, 0.4745]], "relaxed_in": "r²SCAN", "starting_structure": "a calculated one from the Alexandria database"}, "ground_state": {"method": "r²SCAN", "program": "our DFT code", "energy_above_hull_meV_per_atom": 37, "magnetic_order": "antiferromagnetic"}, "notes_on_the_results": {"notes": ["The remaining notes are on the crystal's structure and ground state.", "In its magnetic order, a distortion strains the crystal by up to 0.3%, which is averaged out in the structure that is given."]}, "run_times": {"this_property": ["Our DFT code, r²SCAN single point with Bader charges (8 atoms, 882 k-points, spin-polarised): 67 s on 16 vCPUs (AMD EPYC)."]}}